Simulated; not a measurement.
{"series": "A free film of antipolar orthorhombic (Pbca) HfO2 with (100) faces, 6 layers of cations thick, at its crystal's own lattice, with n × (O replaced by NH) on each face of the cell", "what_changes": "the number n", "about": "These values are gathered from the members' own records, and the series may have further members that aren't given here. A pair of members is compared in the methods that have both. The methods disagree on it if two put it in opposite orders, each by more than any stated margin, and it's otherwise too close to tell if one is within that margin. Signs are counted likewise. A percentage is null where the mean size is within the margin. Agreement between methods doesn't show that they're right.", "quantities": [{"quantity": "the mean surface energy of its two faces, against free NH3 and H2O at 0 K, in J/m²", "methods_and_checks": ["Single points, in VASP unless another code is named, on r²SCAN+rVV10 structures that the learned potential PET-MAD searched, at 0 K with static nuclei. One-shot HSE06 is HSE06's energy and levels on r²SCAN+rVV10's orbitals, without self-consistency. It hasn't been checked against measurements. A search with twice the effort, from another seed, found a lower form, by over 0.02 J/m², in 3 of 34 films with an ending or moved ions that keep their phase. The largest gain was 0.09 J/m², or 8% of their mean surface energy. The records give the forms so found, but a film with no such start may have missed as much."], "members": [{"member": "n = 1", "note": "The bare film that its change counts from is only metastable, 0.37 J/m² over one that has left the phase, in r²SCAN+rVV10.", "r²SCAN+rVV10": 3.073, "r²SCAN": 2.798, "PBEsol": 2.662, "LDA": 2.969, "one-shot HSE06": 2.587, "HSE06": 2.579}, {"member": "n = 2", "note": "The bare film that its change counts from is only metastable, 0.37 J/m² over one that has left the phase, in r²SCAN+rVV10.", "r²SCAN+rVV10": 3.457, "r²SCAN": 3.236, "PBEsol": 2.881, "LDA": 3.062, "one-shot HSE06": 2.941, "HSE06": 2.931}], "agreement": {"margin": 0.02, "all methods": {"on_each_member's_sign": {"agree": 2, "disagree": 0}, "on_each_pair's_order": {"agree": 1, "disagree": 0}}, "r²SCAN against r²SCAN+rVV10": {"on_each_member's_sign": {"agree": 2, "disagree": 0}, "on_each_pair's_order": {"agree": 1, "disagree": 0}, "mean_difference": -0.248, "mean_absolute_difference_as_percent_of_the_mean_size": 7.6, "mean_absolute_difference_in_changes_between_members_as_percent_of_their_mean_size": 14.1}, "PBEsol against r²SCAN+rVV10": {"on_each_member's_sign": {"agree": 2, "disagree": 0}, "on_each_pair's_order": {"agree": 1, "disagree": 0}, "mean_difference": -0.494, "mean_absolute_difference_as_percent_of_the_mean_size": 15.1, "mean_absolute_difference_in_changes_between_members_as_percent_of_their_mean_size": 43.0}, "LDA against r²SCAN+rVV10": {"on_each_member's_sign": {"agree": 2, "disagree": 0}, "on_each_pair's_order": {"agree": 1, "disagree": 0}, "mean_difference": -0.25, "mean_absolute_difference_as_percent_of_the_mean_size": 7.6, "mean_absolute_difference_in_changes_between_members_as_percent_of_their_mean_size": 75.8}, "one-shot HSE06 against r²SCAN+rVV10": {"on_each_member's_sign": {"agree": 2, "disagree": 0}, "on_each_pair's_order": {"agree": 1, "disagree": 0}, "mean_difference": -0.501, "mean_absolute_difference_as_percent_of_the_mean_size": 15.3, "mean_absolute_difference_in_changes_between_members_as_percent_of_their_mean_size": 7.8}, "HSE06 against r²SCAN+rVV10": {"on_each_member's_sign": {"agree": 2, "disagree": 0}, "on_each_pair's_order": {"agree": 1, "disagree": 0}, "mean_difference": -0.51, "mean_absolute_difference_as_percent_of_the_mean_size": 15.6, "mean_absolute_difference_in_changes_between_members_as_percent_of_their_mean_size": 8.3}}}, {"quantity": "the film's energy over the compound's usual crystal, against free NH3 and H2O at 0 K, in meV per cation", "methods_and_checks": ["Single points, in VASP unless another code is named, on r²SCAN+rVV10 structures that the learned potential PET-MAD searched, at 0 K with static nuclei. One-shot HSE06 is HSE06's energy and levels on r²SCAN+rVV10's orbitals, without self-consistency. It hasn't been checked against measurements. A search with twice the effort, from another seed, found a lower form, by over 0.02 J/m², in 3 of 34 films with an ending or moved ions that keep their phase. The largest gain was 0.09 J/m², or 8% of their mean surface energy. The records give the forms so found, but a film with no such start may have missed as much."], "members": [{"member": "n = 1", "note": "The bare film that its change counts from is only metastable, 0.37 J/m² over one that has left the phase, in r²SCAN+rVV10.", "r²SCAN+rVV10": 864.5, "r²SCAN": 809.4, "PBEsol": 770.3, "LDA": 840.9, "one-shot HSE06": 764.6, "HSE06": 763.2}, {"member": "n = 2", "note": "The bare film that its change counts from is only metastable, 0.37 J/m² over one that has left the phase, in r²SCAN+rVV10.", "r²SCAN+rVV10": 969.7, "r²SCAN": 929.2, "PBEsol": 830.3, "LDA": 866.5, "one-shot HSE06": 861.4, "HSE06": 859.6}], "agreement": {"margin": 3.0, "all methods": {"on_each_member's_sign": {"agree": 2, "disagree": 0}, "on_each_pair's_order": {"agree": 1, "disagree": 0}}, "r²SCAN against r²SCAN+rVV10": {"on_each_member's_sign": {"agree": 2, "disagree": 0}, "on_each_pair's_order": {"agree": 1, "disagree": 0}, "mean_difference": -47.8, "mean_absolute_difference_as_percent_of_the_mean_size": 5.2, "mean_absolute_difference_in_changes_between_members_as_percent_of_their_mean_size": 13.9}, "PBEsol against r²SCAN+rVV10": {"on_each_member's_sign": {"agree": 2, "disagree": 0}, "on_each_pair's_order": {"agree": 1, "disagree": 0}, "mean_difference": -117.0, "mean_absolute_difference_as_percent_of_the_mean_size": 12.7, "mean_absolute_difference_in_changes_between_members_as_percent_of_their_mean_size": 43.0}, "LDA against r²SCAN+rVV10": {"on_each_member's_sign": {"agree": 2, "disagree": 0}, "on_each_pair's_order": {"agree": 1, "disagree": 0}, "mean_difference": -63.4, "mean_absolute_difference_as_percent_of_the_mean_size": 6.9, "mean_absolute_difference_in_changes_between_members_as_percent_of_their_mean_size": 75.7}, "one-shot HSE06 against r²SCAN+rVV10": {"on_each_member's_sign": {"agree": 2, "disagree": 0}, "on_each_pair's_order": {"agree": 1, "disagree": 0}, "mean_difference": -104.0, "mean_absolute_difference_as_percent_of_the_mean_size": 11.4, "mean_absolute_difference_in_changes_between_members_as_percent_of_their_mean_size": 8.0}, "HSE06 against r²SCAN+rVV10": {"on_each_member's_sign": {"agree": 2, "disagree": 0}, "on_each_pair's_order": {"agree": 1, "disagree": 0}, "mean_difference": -106.0, "mean_absolute_difference_as_percent_of_the_mean_size": 11.5, "mean_absolute_difference_in_changes_between_members_as_percent_of_their_mean_size": 8.4}}}, {"quantity": "the film's gap, in eV", "methods_and_checks": ["Single points, in VASP unless another code is named, on r²SCAN+rVV10 structures that the learned potential PET-MAD searched, at 0 K with static nuclei. One-shot HSE06 is HSE06's energy and levels on r²SCAN+rVV10's orbitals, without self-consistency. The crystals' ionisation energies in HSE06, one-shot or self-consistent, against 9 from photoemission on oxides and GaN: 7% off on average (our mark is 10%), and 3 are too large in size; the changes between them are 71% off (mark 50%), and 24 of 27 go the right way. This missed our marks. A search with twice the effort, from another seed, found a lower form, by over 0.02 J/m², in 3 of 34 films with an ending or moved ions that keep their phase. The largest gain was 0.09 J/m², or 8% of their mean surface energy. The records give the forms so found, but a film with no such start may have missed as much. With hydrogen on the faces, the levels depend on which of several nearly tied arrangements is lowest. In 33 of our first 94 watered films with several forms, those within 0.1 eV of each other differed by over 0.5 eV in the vacuum's step, and by up to 1.9 eV, or 30% of an ionisation energy. One-shot gaps are wider than self-consistent ones by 10% in TiO2, 32% in CeO2, and within 5% of them in our other compounds that had both."], "members": [{"member": "n = 1", "note": "The bare film that its change counts from is only metastable, 0.37 J/m² over one that has left the phase, in r²SCAN+rVV10.", "r²SCAN+rVV10": 3.3, "one-shot HSE06": 4.31, "HSE06": 4.22}, {"member": "n = 2", "note": "The bare film that its change counts from is only metastable, 0.37 J/m² over one that has left the phase, in r²SCAN+rVV10.", "r²SCAN+rVV10": 3.69, "one-shot HSE06": 4.67, "HSE06": 4.6}], "agreement": {"margin": 0.05, "all methods": {"on_each_member's_sign": {"agree": 2, "disagree": 0}, "on_each_pair's_order": {"agree": 1, "disagree": 0}}, "one-shot HSE06 against r²SCAN+rVV10": {"on_each_member's_sign": {"agree": 2, "disagree": 0}, "on_each_pair's_order": {"agree": 1, "disagree": 0}, "mean_difference": 0.995, "mean_absolute_difference_as_percent_of_the_mean_size": 28.5, "mean_absolute_difference_in_changes_between_members_as_percent_of_their_mean_size": 7.7}, "HSE06 against r²SCAN+rVV10": {"on_each_member's_sign": {"agree": 2, "disagree": 0}, "on_each_pair's_order": {"agree": 1, "disagree": 0}, "mean_difference": 0.915, "mean_absolute_difference_as_percent_of_the_mean_size": 26.2, "mean_absolute_difference_in_changes_between_members_as_percent_of_their_mean_size": 2.6}}}, {"quantity": "the crystal's ionisation energy through the film's faces, as their mean, in eV", "methods_and_checks": ["Single points, in VASP unless another code is named, on r²SCAN+rVV10 structures that the learned potential PET-MAD searched, at 0 K with static nuclei. One-shot HSE06 is HSE06's energy and levels on r²SCAN+rVV10's orbitals, without self-consistency. The crystals' ionisation energies in HSE06, one-shot or self-consistent, against 9 from photoemission on oxides and GaN: 7% off on average (our mark is 10%), and 3 are too large in size; the changes between them are 71% off (mark 50%), and 24 of 27 go the right way. This missed our marks. A search with twice the effort, from another seed, found a lower form, by over 0.02 J/m², in 3 of 34 films with an ending or moved ions that keep their phase. The largest gain was 0.09 J/m², or 8% of their mean surface energy. The records give the forms so found, but a film with no such start may have missed as much. With hydrogen on the faces, the levels depend on which of several nearly tied arrangements is lowest. In 33 of our first 94 watered films with several forms, those within 0.1 eV of each other differed by over 0.5 eV in the vacuum's step, and by up to 1.9 eV, or 30% of an ionisation energy. One-shot gaps are wider than self-consistent ones by 10% in TiO2, 32% in CeO2, and within 5% of them in our other compounds that had both."], "members": [{"member": "n = 1", "note": "The bare film that its change counts from is only metastable, 0.37 J/m² over one that has left the phase, in r²SCAN+rVV10.", "r²SCAN+rVV10": 7.12, "one-shot HSE06": 7.89, "HSE06": 7.86}, {"member": "n = 2", "note": "The bare film that its change counts from is only metastable, 0.37 J/m² over one that has left the phase, in r²SCAN+rVV10.", "r²SCAN+rVV10": 6.34, "one-shot HSE06": 7.1, "HSE06": 7.02}], "agreement": {"margin": 0.05, "all methods": {"on_each_member's_sign": {"agree": 2, "disagree": 0}, "on_each_pair's_order": {"agree": 1, "disagree": 0}}, "one-shot HSE06 against r²SCAN+rVV10": {"on_each_member's_sign": {"agree": 2, "disagree": 0}, "on_each_pair's_order": {"agree": 1, "disagree": 0}, "mean_difference": 0.765, "mean_absolute_difference_as_percent_of_the_mean_size": 11.4, "mean_absolute_difference_in_changes_between_members_as_percent_of_their_mean_size": 1.3}, "HSE06 against r²SCAN+rVV10": {"on_each_member's_sign": {"agree": 2, "disagree": 0}, "on_each_pair's_order": {"agree": 1, "disagree": 0}, "mean_difference": 0.71, "mean_absolute_difference_as_percent_of_the_mean_size": 10.5, "mean_absolute_difference_in_changes_between_members_as_percent_of_their_mean_size": 7.7}}}, {"quantity": "the energy of the change from the bare film, against free NH3 and H2O at 0 K, in eV for each (O replaced by NH)", "methods_and_checks": ["Single points, in VASP unless another code is named, on r²SCAN+rVV10 structures that the learned potential PET-MAD searched, at 0 K with static nuclei. One-shot HSE06 is HSE06's energy and levels on r²SCAN+rVV10's orbitals, without self-consistency. It hasn't been checked against measurements. A search with twice the effort, from another seed, found a lower form, by over 0.02 J/m², in 3 of 34 films with an ending or moved ions that keep their phase. The largest gain was 0.09 J/m², or 8% of their mean surface energy. The records give the forms so found, but a film with no such start may have missed as much."], "members": [{"member": "n = 1", "note": "The bare film that its change counts from is only metastable, 0.37 J/m² over one that has left the phase, in r²SCAN+rVV10.", "r²SCAN+rVV10": 1.153, "r²SCAN": 1.125, "PBEsol": 1.17, "LDA": 1.314, "one-shot HSE06": 1.033, "HSE06": 1.031}, {"member": "n = 2", "note": "The bare film that its change counts from is only metastable, 0.37 J/m² over one that has left the phase, in r²SCAN+rVV10.", "r²SCAN+rVV10": 0.892, "r²SCAN": 0.922, "PBEsol": 0.765, "LDA": 0.734, "one-shot HSE06": 0.807, "HSE06": 0.804}], "agreement": {"margin": 0.03, "all methods": {"on_each_member's_sign": {"agree": 2, "disagree": 0}, "on_each_pair's_order": {"agree": 1, "disagree": 0}}, "r²SCAN against r²SCAN+rVV10": {"on_each_member's_sign": {"agree": 2, "disagree": 0}, "on_each_pair's_order": {"agree": 1, "disagree": 0}, "mean_difference": 0.001, "mean_absolute_difference_as_percent_of_the_mean_size": 2.8, "mean_absolute_difference_in_changes_between_members_as_percent_of_their_mean_size": 22.2}, "PBEsol against r²SCAN+rVV10": {"on_each_member's_sign": {"agree": 2, "disagree": 0}, "on_each_pair's_order": {"agree": 1, "disagree": 0}, "mean_difference": -0.055, "mean_absolute_difference_as_percent_of_the_mean_size": 7.0, "mean_absolute_difference_in_changes_between_members_as_percent_of_their_mean_size": 55.2}, "LDA against r²SCAN+rVV10": {"on_each_member's_sign": {"agree": 2, "disagree": 0}, "on_each_pair's_order": {"agree": 1, "disagree": 0}, "mean_difference": 0.0015, "mean_absolute_difference_as_percent_of_the_mean_size": 15.6, "mean_absolute_difference_in_changes_between_members_as_percent_of_their_mean_size": 122.2}, "one-shot HSE06 against r²SCAN+rVV10": {"on_each_member's_sign": {"agree": 2, "disagree": 0}, "on_each_pair's_order": {"agree": 1, "disagree": 0}, "mean_difference": -0.103, "mean_absolute_difference_as_percent_of_the_mean_size": 10.0, "mean_absolute_difference_in_changes_between_members_as_percent_of_their_mean_size": 13.4}, "HSE06 against r²SCAN+rVV10": {"on_each_member's_sign": {"agree": 2, "disagree": 0}, "on_each_pair's_order": {"agree": 1, "disagree": 0}, "mean_difference": -0.105, "mean_absolute_difference_as_percent_of_the_mean_size": 10.3, "mean_absolute_difference_in_changes_between_members_as_percent_of_their_mean_size": 13.0}}}, {"quantity": "the mean surface stress, in N/m", "methods_and_checks": ["Single points, in VASP unless another code is named, on r²SCAN+rVV10 structures that the learned potential PET-MAD searched, at 0 K with static nuclei. One-shot HSE06 is HSE06's energy and levels on r²SCAN+rVV10's orbitals, without self-consistency. It hasn't been checked against measurements. A search with twice the effort, from another seed, found a lower form, by over 0.02 J/m², in 3 of 34 films with an ending or moved ions that keep their phase. The largest gain was 0.09 J/m², or 8% of their mean surface energy. The records give the forms so found, but a film with no such start may have missed as much."], "members": [{"member": "n = 1", "note": "The bare film that its change counts from is only metastable, 0.37 J/m² over one that has left the phase, in r²SCAN+rVV10.", "r²SCAN+rVV10": 3.16}, {"member": "n = 2", "note": "The bare film that its change counts from is only metastable, 0.37 J/m² over one that has left the phase, in r²SCAN+rVV10.", "r²SCAN+rVV10": -3.68}]}]}